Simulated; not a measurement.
{"formula": "In6Se7", "space_group": "P2_1/m", "property": "pair of antisites", "of": {"defect": "In and Se on each other's sites", "charge": 0}, "method": {"name": "r²SCAN+rVV10 supercell, relaxed in a fixed cell", "program": "dft", "known_error": "It wasn't checked against measurement; in seven tests a larger cell changed it by up to 0.34 eV, and may change it by more where the two atoms aren't neighbours or leave their sites."}, "notes": ["An element's sites are numbered in the order in which the structure lists them."], "caution": "The crystal's structure or ground state is in some doubt; see the notes after the results.", "structure": {"cell": {"a": 9.465, "b": 4.065, "c": 17.705, "beta": 100.79}, "sites": [["In", "2e", 0.0172, 0.25, 0.1048], ["In", "2e", 0.0679, 0.25, 0.6253], ["In", "2e", 0.328, 0.25, 0.967], ["In", "2e", 0.4709, 0.25, 0.7725], ["In", "2e", 0.6471, 0.25, 0.4529], ["In", "2e", 0.8187, 0.25, 0.6873], ["Se", "2e", 0.1218, 0.25, 0.8412], ["Se", "2e", 0.1637, 0.25, 0.4938], ["Se", "2e", 0.2429, 0.25, 0.2262], ["Se", "2e", 0.5307, 0.25, 0.0933], ["Se", "2e", 0.5559, 0.25, 0.5926], ["Se", "2e", 0.7539, 0.25, 0.3192], ["Se", "2e", 0.8303, 0.25, 0.9674]], "relaxed_in": "r²SCAN+rVV10", "starting_structure": "a calculated one from the Materials Project"}, "values": {"energy_to_exchange_two_nearby_atoms_eV": null}, "ground_state": {"method": "r²SCAN+rVV10", "program": "dft", "energy_above_hull_meV_per_atom": 16, "magnetic_order": "none"}, "notes_on_the_results": {"notes": ["Its energy isn't settled. A pair that lies 0.57 eV above the cheapest fails a check. Of the 46 atoms over 5.2 Å away, it moves 1 by more than the 0.5 Å that is allowed. The largest such move is In's 0.50 Å, so the supercell may be too small for it, or the crystal unstable. In a supercell of 78 atoms that repeats every 10.3 Å, the calculation gave 2.07 eV for the exchange of In6–Se3 (2.67 Å). A lone swap's energy in this crystal may be very different, so nothing here counts as a value. A learned potential (PET-OMat) gave DFT its first guess.", "The remaining notes are on the crystal's structure and ground state.", "The ground state's bands, in r²SCAN+rVV10, touch or overlap only slightly, and that functional can close a real gap."]}, "run_times": {"this_property": ["The learned potential PET-OMat, relaxations of a supercell with an antisite pair, 2 runs (78 atoms): 2.0 min (47 defect positions) and 2.0 min (6 defect positions) on 16 vCPUs.", "r²SCAN+rVV10 relaxation in a fixed cell, 35 runs (78 atoms, 6 k-points): from 1.8 min (6 steps) to 9.3 min (15 steps) on 16 vCPUs, summing to 1.8 h.", "r²SCAN+rVV10 single point, 69 runs: from 29 s (26 atoms, 72 k-points) to 4.3 min (78 atoms, 6 k-points, spin-polarised) on 16 vCPUs, summing to 2.1 h.", "r²SCAN+rVV10 single point (26 atoms, 18 k-points): 27 s on 4 vCPUs (AMD EPYC).", "Together these used 64 vCPU-hours.", "Its runs, timed or not, include those on the perfect crystal."]}}